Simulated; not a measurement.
{"material": "amorphous Hf₅₆La₂₃Al₂₁ oxide", "nominal_atomic_percent": {"Al": 7.55, "Hf": 20.14, "La": 8.27, "O": 64.03}, "how_its_cells_were_made": "The learned potential PET-MAD-S 1.6 cooled 6 melts of about 100 atoms (starting temperature 4300 to 4500 K) at 95 to 99 K/ps, with its pressure corrected to DFT's, to 45% of their starting temperature, and then to 300 K in a few ps. VASP, in r²SCAN+rVV10 without spin, then relaxed each glass's atoms and volume at 0 K. Springs kept the hot anions from pairing. So fast a quench leaves more disorder than a real glass has, and the composition may really crystallise or unmix.", "cell": "Number 5 of 6. One cell's values scatter about the glass's.", "atoms_in_the_cell": {"Al": 7, "Hf": 20, "La": 9, "O": 64}, "structure": {"method": "A learned potential's quench, last relaxed in r²SCAN+rVV10 by our DFT code.", "cubic_cell_side_angstrom": 10.947, "positions_angstrom": {"Al": [[10.17, 2.29, 1.64], [1.0, 8.14, 10.13], [5.14, 0.89, 2.72], [4.32, 4.98, 7.38], [10.41, 7.42, 7.27], [3.45, 1.07, 0.1], [10.91, 6.5, 4.64]], "Hf": [[3.0, 10.2, 8.32], [6.67, 6.19, 8.54], [7.91, 10.12, 7.23], [8.04, 1.67, 4.54], [2.47, 7.03, 7.4], [0.49, 1.3, 6.21], [9.04, 1.96, 9.39], [9.99, 9.75, 4.43], [7.22, 7.03, 0.43], [10.18, 8.2, 1.59], [0.62, 10.84, 0.65], [9.89, 5.41, 10.18], [10.65, 10.14, 8.49], [7.14, 9.25, 2.71], [5.51, 3.79, 4.38], [3.62, 6.04, 10.29], [2.08, 0.68, 3.42], [7.45, 7.04, 5.02], [2.28, 4.1, 5.28], [3.38, 8.95, 0.67]], "La": [[1.48, 5.12, 1.9], [5.77, 2.0, 7.86], [6.7, 10.33, 10.45], [4.84, 6.5, 2.8], [5.06, 10.01, 5.7], [8.48, 4.73, 2.76], [9.41, 4.23, 6.65], [5.6, 3.43, 0.19], [1.73, 3.06, 9.19]], "O": [[10.34, 8.07, 5.5], [8.73, 10.91, 8.99], [0.75, 6.34, 6.37], [2.96, 4.38, 0.13], [6.34, 10.91, 1.9], [9.76, 10.71, 6.28], [4.31, 1.79, 1.48], [7.77, 5.35, 10.13], [10.36, 4.03, 1.24], [8.19, 10.63, 3.91], [1.14, 3.23, 6.83], [0.79, 4.86, 4.22], [0.27, 7.03, 2.93], [0.73, 1.57, 2.23], [4.05, 10.42, 10.29], [8.08, 8.88, 0.95], [8.12, 2.81, 7.84], [4.13, 2.12, 9.74], [7.05, 0.7, 6.11], [1.42, 10.12, 9.75], [2.07, 2.1, 4.78], [5.84, 8.42, 4.02], [5.31, 8.51, 1.2], [10.74, 1.34, 8.25], [7.09, 6.79, 2.47], [0.83, 8.08, 8.28], [5.95, 1.84, 3.93], [2.89, 7.96, 9.75], [8.86, 8.28, 3.43], [3.28, 5.79, 6.05], [3.39, 8.77, 6.96], [10.35, 9.09, 10.51], [0.86, 10.73, 4.63], [7.51, 3.6, 4.96], [10.57, 10.03, 2.37], [1.76, 1.45, 10.76], [4.43, 3.56, 6.24], [3.99, 0.01, 3.76], [10.3, 3.61, 9.5], [2.77, 5.23, 8.5], [5.55, 4.37, 8.59], [9.84, 6.07, 8.31], [7.14, 8.67, 6.14], [6.11, 4.25, 2.46], [6.17, 10.4, 8.2], [2.61, 10.69, 1.51], [7.59, 6.08, 6.83], [7.12, 1.85, 10.19], [8.79, 2.35, 2.71], [9.34, 8.71, 7.85], [9.2, 5.84, 4.71], [1.35, 10.65, 7.28], [1.31, 8.66, 0.93], [5.94, 5.76, 4.78], [3.91, 0.56, 7.23], [6.89, 7.89, 9.59], [9.96, 1.2, 0.25], [9.85, 2.2, 5.35], [3.12, 6.87, 1.19], [3.56, 4.38, 3.65], [0.68, 6.38, 10.6], [4.73, 6.65, 8.08], [5.43, 5.92, 0.11], [9.17, 6.49, 0.91]]}}, "density": {"method": "The volume that VASP's r²SCAN+rVV10 gave after the learned potential's quench.", "known_error": "It was 4% from the measured density (root mean square) in 45 oxide glasses and dense films.", "g_per_cm3": 7.64}, "thermal_conductivity": {"method": "Calculated by the harmonic theory of Allen and Feldman, in r²SCAN+rVV10 without spin, by our plane-wave PAW DFT code. That relaxed the cell's atoms again at its volume, to 0.003 eV/Å, and found its force constants by perturbation theory, at 500 eV and Γ. They were interpolated to 4×4×4 wavevectors, with the long-ranged forces of the Born charges. A mode's diffusivity sums its couplings to the others by the heat flux, and we gave that sum's delta function a Gaussian's standard deviation of 1.1 meV, which is four spacings of the lower half of the modes. The modes have Bose–Einstein statistics, and the structure is frozen at every temperature. Anharmonicity, the long free paths of sound waves, any electrons' heat and a film's interfaces are left out.", "known_error": "It usually reads low, and it failed its check on films. For about 55 bulk oxide glasses at room temperature, it gave a median 0.8 of the measured value, and 0.65 to 1.1 for eight in ten. About a quarter of those were measured as diffusivities, which we multiplied by our own heat capacities. For 19 oxide and nitride films the median was 0.8 too, but that range was 0.5 to 1.6, and it predicted the changes between one laboratory's films no better than assuming none. In–Zn and In–Ga–Zn oxides read 0.45 to 0.75, and no oxide of Hf or Zr could be checked. Other temperatures are nearly unchecked, and the cold values can be much lower still, as Si₃N₄'s was at 100 K.", "at_300_k_w_per_m_k": 0.796, "along_x_y_and_z_at_300_k_w_per_m_k": [0.753, 0.81, 0.825], "by_temperature_w_per_m_k": {"100 K": 0.387, "150 K": 0.537, "200 K": 0.653, "250 K": 0.736, "300 K": 0.796, "400 K": 0.871, "500 K": 0.912, "600 K": 0.936}}, "dielectric_response": {"method": "Perturbation theory in r²SCAN+rVV10 by our DFT code, on a shifted 2×2×2 mesh, with the ions' part from the harmonic modes at Γ. One soft mode can dominate that part in a cell.", "known_error": "These weren't themselves checked against measurements. In 356 oxide cells both constants were a median 2% above those of a method in VASP, whose static constant erred by about 25% against measured oxides. That one was 1.6 to 1.8 times too high for five of nine films with much La or Zr, and only 0.4 to 0.6 of the four highest measured constants, those of Nb₂O₅, SrTa₂O₆, LaLuO₃ and a bismuth borate.", "electronic_dielectric_constant": 4.07, "static_dielectric_constant": 18.6, "mean_born_charges_e": {"Al": 2.85, "Hf": 4.8, "La": 4.18, "O": -2.4}}, "run_times": ["r²SCAN+rVV10 relaxation, perturbation theory with a field and Allen–Feldman sums in our DFT code (100 atoms): 628 s on 16 vCPUs (AMD EPYC)."]}